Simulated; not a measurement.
{"formula": "Ba3ScGa2O8", "space_group": "C2/m", "property": "Bader charges", "method": {"name": "r²SCAN, with Bader's analysis of the density", "program": "our DFT code", "known_error": "In our tests on over 100 crystals, our DFT code's and VASP's mean charges of an element differed by 0.01 e in the median, and by about 0.3 e at most, in perchlorates, where our DFT code's match a calculation with all the electrons."}, "notes": ["Sites are numbered by element in the order of the structure's list, and are given only where an element's atoms differ by 0.05 e or more.", "A Bader charge is not an oxidation state: in a salt it's usually smaller, and in an alloy it also counts how the atoms share the space.", "Our own script averages the atoms' charges, and gives any maximum of the density on a bond between two like atoms of a non-metal or metalloid to those atoms.", "The remaining notes are on the crystal's structure and ground state.", "Where the moments lie on non-metals, the gap in r²SCAN can be far narrower than a hybrid functional's.", "r²SCAN can choose the wrong magnetic order, or give one to a crystal that really has none."], "caution": "The crystal's structure or ground state is in some doubt; see the notes after the results.", "structure": {"cell": {"a": 10.1, "b": 5.796, "c": 7.427, "beta": 93.19}, "sites": [["Ba", "2a", 0, 0, 0], ["Ba", "4i", 0.3325, 0, 0.3419], ["Sc", "2c", 0, 0, 0.5], ["Ga", "4i", 0.3398, 0, 0.7684], ["O", "4i", 0.1609, 0, 0.7054], ["O", "4i", 0.3854, 0, 0.0106], ["O", "8j", 0.0906, 0.2464, 0.3423]], "relaxed_in": "r²SCAN", "starting_structure": "a calculated one from the Alexandria database"}, "values": {"mean_charges_e": {"Ba": 1.59, "Sc": 2.11, "Ga": 1.86, "O": -1.32}, "charges_of_unlike_sites_e": {"Ba1": 1.63, "Ba2": 1.56, "O1": -1.4, "O2": -1.08, "O3": -1.41}, "mean_basin_volumes_Å3": {"Ba": 23.7, "Sc": 8.3, "Ga": 8.8, "O": 15.0}}, "ground_state": {"method": "r²SCAN", "program": "our DFT code", "energy_above_hull_meV_per_atom": 60, "magnetic_order": "ferromagnetic", "kind_of_order_is_decided_in_this_method": false}, "notes_on_the_results": {"notes": ["The remaining notes are on the crystal's structure and ground state.", "The crystal's relaxation began in space group P-3m1 with 14 atoms in the primitive cell, and didn't keep that symmetry.", "The magnetic order is undecided, since the lowest states are too close to rank with confidence.", "The gap depends on the order: in r²SCAN and on the same k-points, another state, with opposed spins and no net moment, has a gap that is 0.12 eV wider."]}, "run_times": {"this_property": ["Our DFT code, r²SCAN single point with Bader charges (28 atoms, 288 k-points, spin-polarised): 96 s on 16 vCPUs (AMD EPYC)."]}}